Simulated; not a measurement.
{"material": "amorphous SiO₂/largely crystalline HfO₂ with an oxide layer of 75% Ce and 25% Eu", "family": "dipole layers between amorphous silica and largely crystalline hafnia", "design": {"dopant": "Eu", "codopant": "Ce", "share": 75}, "added_cations_1e14_per_cm2": {"Ce": 5.44, "Eu": 1.81}, "method": "Learned potentials made this structure. NEP89 quenched the two films, and PET-MAD relaxed them, and then, with every mass set to 25 u, melted the middle of the stack at 5000 K, held it at 3200 K for 4.5 ps, cooled it to 1400 K in 9 ps and then to 100 K, and relaxed it. r²SCAN in VASP at 420 eV (PAW, Γ point, dipole correction) then relaxed it for up to 12 steps, towards 0.12 eV/Å. Atoms tagged 0 stayed where the potentials put them, and those tagged 2 moved as one body. A threshold shift is the vacuum step of a blank, which is the same stack with a layer of HfO₂, less this stack's. The learned potential is poor for open 4f shells, so it melted Y in place of Eu, and only the DFT relaxation tells the two apart. There Eu is trivalent, with its 4f electrons held in the core, so their levels are left out of the gap. Our DFT code has no PAW file of Eu, Gd or Yb with 4f in the core, so VASP calculated these cells. The undoped ones are our DFT code's.", "check_against_measurements": "This method missed its check: for six elements, differences between mean shifts were 0.32 V off, where 0.25 was allowed and predicting no change gives 0.44. That supports a large change's direction, and not its size. The other quantities are unchecked. No measured shift was compared for Ce. No measured shift was compared for Eu.", "limits": "There is no silicon channel, gate metal or fixed charge, and the layer was put at the interface by hand. The potentials have no explicit long-range electrostatics. PET-MAD's energies favour large dipoles more than r²SCAN's do, so it probably exaggerates differences between layers. The slab's free faces can set its gap. The melt's height is fixed by an assumed volume for each oxide, which the added thickness mostly repeats.", "note": "This is one small glass. Its step scatters from glass to glass by 0.6 to 1.2 V, depending on the layer, so only the mean of many is a prediction. A state's shares are of its weight inside VASP's PAW spheres, and another division would give other shares.", "zero_of_the_shifts": "The blank only adds HfO₂ to HfO₂, which should shift nothing, yet its vacuum step lies 0.26 ± 0.05 V from that of the stack with no layer, for an unknown cause. So the zero of these shifts is unsure by about that much, and those from the blank were mostly more negative than the measured ones.", "threshold_shift_of_all_cells_V": {"mean": -0.483, "standard_error": 0.062, "cells": 123, "mean_from_the_stack_with_no_layer": -0.203}, "r2SCAN": {"vacuum_step_hafnia_less_silica_eV": -1.054, "slab_gap_eV": 1.609, "highest_filled_state_shares": {"O": 0.91, "Si": 0.0, "Hf": 0.06, "Eu": 0.0, "Ce": 0.03}, "lowest_empty_state_shares": {"O": 0.02, "Si": 0.0, "Hf": 0.01, "Eu": 0.0, "Ce": 0.97}, "threshold_shift_V": -0.572, "largest_force_left_eV_per_angstrom": 0.175, "dopants": {"Ce": {"effective_coordination_number": 5.31, "oxygen_bond_angstrom": 2.261, "share_of_its_oxygens_on_Si": 0.18, "share_of_its_oxygens_on_Hf": 0.68}, "Eu": {"effective_coordination_number": 5.4, "oxygen_bond_angstrom": 2.336, "share_of_its_oxygens_on_Si": 0.42, "share_of_its_oxygens_on_Hf": 0.42}}, "Si_O_Si_bridges": 45, "oxygens_on_one_Si": 6, "O_O_bonds": 0}, "structure_from_the_learned_potentials": {"cell_angstrom": [10.5, 10.5, 30.0], "elements": "O Si O O O O O O O O O O O Si Si Si O O Si Si O O O O Si Si O Si Si O Si O Si O O O O Si O Si Si O O O Si O O O O O Si O O O O O O O Si O Si O Si O O Si Si Si Si O O O O Hf O O O Hf O O O Hf O O Hf O O Hf Hf O O Hf O O O O Hf O O O O Hf Hf O Hf O Hf Hf O Hf O O O Hf O O Hf O O Hf O O O Hf Hf O Hf O O O O Hf Hf O O Hf O O O O O Hf O O Eu O O O O O O Ce O O Eu O Ce Ce Ce O Ce O O O O Ce O", "tags": "10011000111011110011001000001110011011000111110101101001111000011100110012112122211122112221111112212122222121121222112122112111221221122111222111111111111111111111111", "positions_angstrom": [[8.034, 8.498, 13.037], [8.002, 7.991, 6.32], [7.133, 3.147, 7.691], [7.987, 6.462, 9.643], [1.233, 6.152, 10.865], [8.863, 3.274, 5.783], [6.727, 7.056, 5.933], [1.797, 2.548, 8.77], [10.206, 7.226, 12.646], [5.641, 3.388, 11.851], [3.246, 7.723, 10.232], [3.029, 1.208, 6.856], [3.574, 9.231, 13.582], [3.516, 10.275, 12.313], [9.943, 3.338, 11.996], [3.383, 5.722, 14.236], [7.755, 9.486, 5.658], [6.931, 1.698, 5.434], [4.944, 4.837, 11.761], [3.108, 8.546, 15.024], [6.109, 5.636, 8.066], [7.339, 0.576, 7.794], [0.044, 3.435, 10.494], [2.779, 5.827, 8.672], [5.842, 5.8, 6.479], [6.678, 1.872, 8.561], [9.803, 2.257, 8.239], [6.895, 0.259, 6.236], [4.377, 8.805, 9.753], [3.022, 4.483, 15.189], [0.781, 6.019, 12.416], [10.271, 7.116, 8.451], [10.006, 3.238, 6.92], [1.965, 10.468, 11.896], [3.522, 4.993, 10.982], [5.298, 10.439, 6.238], [5.928, 5.725, 10.842], [6.963, 2.44, 11.706], [10.113, 4.796, 7.366], [2.876, 5.554, 7.072], [8.895, 7.682, 9.11], [7.042, 1.968, 10.123], [8.342, 3.311, 11.961], [4.415, 9.796, 11.044], [9.309, 8.468, 12.072], [9.991, 9.948, 12.433], [8.03, 8.326, 7.905], [4.658, 5.404, 13.249], [1.516, 6.285, 6.487], [4.039, 1.161, 12.91], [0.495, 0.552, 11.774], [4.183, 9.732, 8.404], [6.974, 1.266, 12.792], [0.881, 2.665, 6.271], [4.234, 6.1, 6.348], [9.219, 8.545, 10.446], [3.797, 9.512, 16.148], [1.53, 8.541, 15.28], [2.712, 6.181, 10.215], [3.01, 3.944, 6.878], [10.464, 6.344, 7.027], [6.355, 4.455, 5.664], [4.367, 0.51, 7.441], [0.026, 4.622, 12.774], [0.236, 0.84, 10.207], [6.382, 6.426, 9.477], [2.219, 2.569, 7.19], [7.271, 3.165, 6.078], [0.359, 2.263, 9.444], [5.713, 7.919, 9.466], [9.401, 7.14, 6.021], [5.075, 1.674, 8.344], [5.652, 4.946, 16.452], [9.185, 10.138, 24.138], [6.922, 10.325, 19.838], [0.396, 2.731, 20.949], [5.685, 8.674, 22.745], [9.884, 5.685, 17.846], [2.185, 0.897, 22.558], [2.186, 3.422, 22.746], [7.436, 0.931, 24.514], [0.188, 8.683, 16.772], [10.055, 3.927, 16.952], [9.266, 6.334, 19.753], [7.434, 7.556, 23.034], [3.933, 6.182, 24.506], [5.415, 3.278, 18.971], [2.027, 9.813, 20.636], [2.185, 10.139, 24.139], [3.936, 8.99, 24.566], [9.183, 0.891, 22.555], [5.427, 1.248, 19.986], [5.675, 8.406, 18.446], [7.113, 2.326, 20.916], [4.299, 10.144, 20.648], [7.504, 8.002, 21.0], [2.952, 0.124, 17.716], [3.935, 0.932, 24.509], [2.185, 8.672, 22.747], [8.269, 1.266, 17.95], [5.686, 6.148, 22.553], [2.217, 3.152, 20.039], [3.935, 2.307, 23.039], [9.185, 3.417, 22.75], [5.685, 4.891, 24.135], [7.432, 3.741, 24.564], [3.934, 7.558, 23.036], [5.349, 4.424, 20.563], [7.434, 8.99, 24.561], [5.613, 8.574, 20.384], [3.83, 7.592, 20.871], [0.436, 3.738, 24.564], [3.447, 4.868, 20.358], [5.686, 10.14, 24.138], [9.187, 8.669, 22.746], [0.432, 6.18, 24.514], [9.834, 4.709, 20.792], [0.924, 7.085, 18.078], [9.188, 6.141, 22.554], [9.382, 8.343, 20.227], [2.179, 6.146, 22.556], [3.936, 3.741, 24.564], [2.264, 1.017, 19.547], [2.5, 6.654, 19.421], [0.434, 7.552, 23.04], [5.741, 2.551, 15.743], [5.932, 6.45, 17.741], [3.774, 7.07, 15.054], [0.436, 8.988, 24.566], [7.434, 6.182, 24.506], [10.462, 10.178, 20.383], [2.185, 4.89, 24.138], [7.434, 2.304, 23.04], [0.742, 7.805, 20.921], [4.022, 2.482, 20.979], [0.435, 2.304, 23.038], [5.685, 3.424, 22.744], [3.832, 6.148, 18.051], [2.492, 8.943, 18.905], [8.916, 3.701, 19.49], [5.688, 0.898, 22.557], [9.185, 4.889, 24.138], [0.433, 0.929, 24.51], [2.18, 3.214, 18.07], [8.426, 0.274, 14.11], [0.924, 0.132, 17.118], [3.005, 1.628, 16.125], [9.065, 9.266, 15.699], [6.665, 10.461, 15.408], [2.081, 6.152, 13.339], [7.982, 4.907, 14.667], [8.922, 1.442, 19.898], [9.914, 6.798, 16.116], [4.86, 0.764, 18.1], [0.715, 2.208, 16.318], [6.739, 7.739, 16.285], [4.086, 3.706, 16.962], [7.835, 3.534, 16.22], [7.211, 9.788, 17.392], [9.116, 8.778, 18.318], [8.153, 6.991, 14.946], [9.218, 1.982, 15.272], [1.03, 5.009, 19.775], [0.074, 1.913, 12.603], [7.905, 5.6, 17.408], [4.813, 0.922, 14.89], [6.09, 6.018, 19.724]]}, "structure_after_r2SCAN": {"cell_angstrom": [10.5, 10.5, 30.0], "elements": "O Si O O O O O O O O O O O Si Si Si O O Si Si O O O O Si Si O Si Si O Si O Si O O O O Si O Si Si O O O Si O O O O O Si O O O O O O O Si O Si O Si O O Si Si Si Si O O O O Hf O O O Hf O O O Hf O O Hf O O Hf Hf O O Hf O O O O Hf O O O O Hf Hf O Hf O Hf Hf O Hf O O O Hf O O Hf O O Hf O O O Hf Hf O Hf O O O O Hf Hf O O Hf O O O O O Hf O O Eu O O O O O O Ce O O Eu O Ce Ce Ce O Ce O O O O Ce O", "tags": "10011000111011110011001000001110011011000111110101101001111000011100110012112122211122112221111112212122222121121222112122112111221221122111222111111111111111111111111", "positions_angstrom": [[8.093, 8.686, 13.022], [8.002, 7.991, 6.32], [7.133, 3.147, 7.691], [8.004, 6.447, 9.635], [1.255, 6.225, 10.84], [8.863, 3.274, 5.783], [6.727, 7.056, 5.933], [1.797, 2.548, 8.77], [10.164, 7.246, 12.599], [5.733, 3.523, 11.855], [3.334, 7.74, 10.238], [3.029, 1.208, 6.856], [3.935, 9.454, 13.482], [3.699, 10.442, 12.208], [10.045, 3.357, 11.997], [3.378, 5.932, 14.223], [7.755, 9.486, 5.658], [6.931, 1.698, 5.434], [4.95, 4.93, 11.773], [3.385, 8.859, 14.924], [6.109, 5.636, 8.066], [7.339, 0.576, 7.794], [0.064, 3.44, 10.473], [2.779, 5.827, 8.672], [5.842, 5.8, 6.479], [6.678, 1.872, 8.561], [9.803, 2.257, 8.239], [6.895, 0.259, 6.236], [4.449, 8.828, 9.735], [2.987, 4.707, 15.199], [0.803, 6.099, 12.39], [10.271, 7.116, 8.451], [10.006, 3.238, 6.92], [2.124, 10.488, 11.816], [3.523, 5.017, 10.993], [5.298, 10.439, 6.238], [5.902, 5.83, 10.84], [6.998, 2.52, 11.686], [10.113, 4.796, 7.366], [2.876, 5.554, 7.072], [8.895, 7.682, 9.11], [7.057, 2.021, 10.12], [8.443, 3.266, 12.006], [4.57, 9.884, 10.959], [9.334, 8.546, 12.04], [10.158, 9.951, 12.368], [8.03, 8.326, 7.905], [4.638, 5.493, 13.252], [1.516, 6.285, 6.487], [4.097, 1.401, 12.718], [0.649, 0.546, 11.71], [4.183, 9.732, 8.404], [6.938, 1.358, 12.791], [0.881, 2.665, 6.271], [4.234, 6.1, 6.348], [9.204, 8.581, 10.419], [4.105, 9.833, 16.022], [1.804, 8.994, 15.081], [2.743, 6.217, 10.208], [3.01, 3.944, 6.878], [10.464, 6.344, 7.027], [6.355, 4.455, 5.664], [4.367, 0.51, 7.441], [0.166, 4.636, 12.748], [0.297, 0.83, 10.168], [6.398, 6.453, 9.457], [2.219, 2.569, 7.19], [7.271, 3.165, 6.078], [0.366, 2.263, 9.428], [5.778, 7.959, 9.406], [9.401, 7.14, 6.021], [5.075, 1.674, 8.344], [6.018, 5.394, 16.329], [9.55, 10.673, 23.952], [7.284, 10.866, 19.755], [0.779, 3.272, 20.772], [6.049, 9.21, 22.559], [10.288, 6.191, 17.665], [2.549, 1.433, 22.372], [2.55, 3.958, 22.561], [7.8, 1.467, 24.328], [0.526, 9.196, 16.616], [10.469, 4.425, 16.798], [9.688, 6.869, 19.563], [7.798, 8.091, 22.849], [4.298, 6.717, 24.32], [5.735, 3.644, 18.778], [2.368, 10.376, 20.477], [2.55, 10.675, 23.954], [4.301, 9.525, 24.38], [9.548, 1.427, 22.369], [5.77, 1.743, 19.821], [6.118, 8.822, 18.426], [7.427, 2.929, 20.737], [4.631, 10.687, 20.527], [7.862, 8.485, 20.826], [3.33, 0.55, 17.542], [4.3, 1.467, 24.324], [2.55, 9.208, 22.562], [8.533, 1.827, 17.803], [6.05, 6.684, 22.367], [2.596, 3.675, 19.842], [4.299, 2.842, 22.853], [9.549, 3.953, 22.564], [6.05, 5.426, 23.949], [7.796, 4.277, 24.379], [4.298, 8.094, 22.851], [5.741, 4.814, 20.401], [7.798, 9.525, 24.376], [5.972, 9.169, 20.318], [4.246, 8.095, 20.709], [0.801, 4.274, 24.379], [3.853, 5.347, 20.131], [6.05, 10.676, 23.952], [9.551, 9.204, 22.561], [0.797, 6.715, 24.329], [10.228, 5.254, 20.613], [1.312, 7.622, 17.91], [9.553, 6.677, 22.368], [9.744, 8.851, 20.079], [2.544, 6.682, 22.37], [4.3, 4.276, 24.378], [2.642, 1.519, 19.353], [2.885, 7.187, 19.267], [0.799, 8.088, 22.854], [6.114, 2.955, 15.491], [6.261, 6.904, 17.637], [3.858, 7.303, 14.961], [0.8, 9.524, 24.38], [7.799, 6.718, 24.32], [10.801, 10.72, 20.204], [2.549, 5.426, 23.952], [7.798, 2.84, 22.854], [1.104, 8.346, 20.759], [4.38, 2.986, 20.809], [0.8, 2.839, 22.853], [6.049, 3.959, 22.558], [4.222, 6.742, 17.924], [2.869, 9.446, 18.798], [9.308, 4.234, 19.322], [6.052, 1.433, 22.372], [9.55, 5.425, 23.952], [0.797, 1.465, 24.324], [2.589, 3.67, 17.885], [8.776, 0.659, 14.03], [1.362, 0.615, 16.861], [3.523, 2.021, 15.974], [9.384, 9.718, 15.593], [6.995, 10.895, 15.343], [2.081, 6.337, 13.318], [8.332, 5.236, 14.558], [9.285, 1.995, 19.719], [10.298, 7.293, 15.97], [5.267, 1.114, 17.956], [1.272, 2.87, 15.989], [7.002, 8.226, 16.21], [4.55, 4.011, 16.804], [8.223, 3.901, 16.142], [7.503, 10.236, 17.305], [9.475, 9.339, 18.192], [8.412, 7.312, 14.942], [9.573, 2.457, 15.124], [1.418, 5.519, 19.566], [0.209, 1.909, 12.559], [8.317, 6.114, 17.177], [5.185, 1.276, 14.606], [6.596, 6.256, 19.497]]}, "run_times": ["melt and quench of 2 cells with the learned potential PET-MAD, 64 runs (167 atoms): 2,068 to 5,262 s each on 4 vCPUs (AMD EPYC, Intel Xeon).", "r²SCAN relaxation in VASP, 128 runs (167 atoms): 1,281 to 13,931 s each on 16 vCPUs (AMD EPYC, Intel Xeon).", "HSE06 single point in VASP, 4 runs (167 atoms): 1,666 to 3,541 s each on 16 vCPUs (AMD EPYC, Intel Xeon)."]}